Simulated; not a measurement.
{"formula": "BaNiN", "space_group": "P4/mmm", "property": "relaxed structure and formation energy", "method": {"name": "r²SCAN", "program": "dft", "known_error": "On compounds other than oxides and halides in our tests, it missed measured formation enthalpies by 0.06 eV per atom and volumes by 1.6% on average. Its competing phases and elements may have used any of our builds. Put on one zero, their energies agreed within 0.13 meV per atom in nine of ten, but about one magnetic run in fifty ended in another state."}, "notes": ["A learned potential took the relaxation's first steps, and DFT finished it. No distortion of lower symmetry was looked for, except any that an order of spins or orbitals brings, so the crystal may be unstable against one.", "In our tests the cohesive energies of 22 transition metals missed by 0.4 eV per atom on average, and a compound carries its elements' errors in proportion.", "The states at the Fermi level are averaged over about 0.1 eV.", "The formation energy is relative to bcc Ba, ferromagnetic fcc Ni and N₂ molecules."], "structure": {"cell": {"a": 4.095, "c": 3.486}, "sites": [["Ba", "1a", 0, 0, 0], ["Ni", "1d", 0.5, 0.5, 0.5], ["N", "1c", 0.5, 0.5, 0]], "relaxed_in": "r²SCAN", "before_relaxation": {"source": "a calculated one from the Alexandria database", "space_group": "P4/mmm", "cell": {"a": 4.125, "c": 3.524}, "sites": [["Ba", "1a", 0, 0, 0], ["Ni", "1d", 0.5, 0.5, 0.5], ["N", "1c", 0.5, 0.5, 0]]}}, "values": {"formation_energy_eV_per_atom": -0.582, "energy_above_hull_meV_per_atom": 12, "cohesive_energy_eV_per_atom": 4.41, "band_gap_eV": 0.0, "states_at_fermi_level_per_eV_per_atom": 0.4, "unenhanced_sommerfeld_coefficient_mJ_per_K2_per_mol_of_atoms": 0.94, "density_g_per_cm3": 5.97, "volume_Å3_per_atom": 19.49, "magnetic_order": "none", "dimensions_of_bonding": 3, "is_polar": false, "nearest_neighbours_Å": {"Ni–N": 1.74, "Ba–N": 2.9}, "neighbours": {"Ba": "4 N at 2.90 Å and 8 Ni at 3.38 Å", "Ni": "2 N at 1.74 Å (180° apart) and 8 Ba at 3.38 Å", "N": "2 Ni at 1.74 Å (180° apart) and 4 Ba at 2.90 Å [NNi₂Ba₄ octahedron]"}, "shortest_distances_of_other_pairs_Å": {"Ba–Ba": 3.49, "Ni–Ni": 3.49}, "lowest_mixture_of_other_formulas": [{"formula": "Ba2Ni3N2", "space_group": "Aea2", "share_of_atoms": 0.467, "formation_energy_eV_per_atom": -0.491, "structure_is_from": "the Materials Project"}, {"formula": "Ba8Ni6N7", "space_group": "C2/c", "share_of_atoms": 0.467, "formation_energy_eV_per_atom": -0.59, "structure_is_from": "the Materials Project"}, {"formula": "BaN2", "space_group": "C2/c", "share_of_atoms": 0.067, "formation_energy_eV_per_atom": -0.68, "structure_is_from": "the Materials Project"}], "energy_above_that_mixture_meV_per_atom": -32}, "measured": ["Measured on BaNiN (Pnma): volume 19.89 Å³/atom (diffraction)."], "notes_on_the_results": {"notes": ["The hull is built from a list of measured and predicted phases of these elements, in the same method. Most of those were relaxed by a learned potential and then loosely by DFT, which in a few left the potential's cell as it was. Where a further search of such a phase's structure and magnetic order ended lower and lowers the hull, that result counts.", "Through its 4 N, Ba shares edges with 4 Ba, and corners with 4 Ba (Ba–N–Ba 180°). That count leaves out Ni.", "The crystal lies 12 meV per atom above another structure of this formula, a measured one (COD 1534796) in space group Pnma. That structure has a formation energy of −0.594 eV per atom and 19.9 Å³ per atom, and is listed with 36 atoms in its primitive cell. On its own mesh of k-points, that structure's gap is zero in r²SCAN (a full calculation may find another magnetic order, and a gap that differs by about 1 eV).", "No lower state came from starting with parallel or opposed spins."]}, "run_times": {"relaxation_and_ground_state": ["The learned potential PET-OMat, first guess at the structure, which DFT may not use (3 atoms): 9 s on 4 vCPUs (AMD EPYC).", "r²SCAN single point, 11 runs: from 6 s (3 atoms, 504 k-points, light settings) to 10 s (6 atoms, 288 k-points, spin-polarised, light settings) on 4 vCPUs (AMD EPYC), summing to 82 s.", "r²SCAN relaxation (3 atoms, 686 k-points, 5 steps): 13 s on 4 vCPUs (AMD EPYC).", "r²SCAN relaxation (3 atoms, 3,328 k-points, 5 steps): 9 s on 16 vCPUs (AMD EPYC).", "r²SCAN single point with band energies (3 atoms, 768 k-points, bands at 328 k-points): 7 s on 4 vCPUs (AMD EPYC).", "Together these used 9.8 vCPU-minutes."]}}